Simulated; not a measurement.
{"formula": "YOBr", "space_group": "P4/nmm", "property": "one free layer's structure and bands, and the energy to peel it off the crystal", "method": {"name": "r²SCAN+rVV10, with HSE06 for the gap that is marked so", "program": "dft", "known_error": "In our tests its exfoliation energies lay within the wide scatter of measurements for three crystals and 35% under the one measurement for a fourth, the gaps of 11 monolayers were on average a fifth narrower than tunnelling spectra give on a substrate (which itself narrows them), and the ionisation energies of three dichalcogenides were within 0.15 eV of the usual values on a substrate, so that with the narrow gaps their affinities came out 0.4 to 0.6 eV too large, while wide-gap BN's ionisation energy was 1.5 eV too small. Those tests were all without HSE06."}, "notes": ["The layer's values leave out spin–orbit coupling.", "The shortest contact between the crystal's layers is Br–Br.", "The layer was relaxed with about 14 Å of vacuum between its images, keeping its symmetry, and wasn't tested for distortions or unstable vibrations. Its cell is converged to about 0.3% by its stress, with any steps made between relaxations in fixed cells.", "The space group and the ground state are the bulk crystal's, as are the sizes of the errors in the later notes, though their warnings about the method hold for the layer too.", "The remaining notes are on the crystal's structure and ground state.", "The gap in r²SCAN+rVV10 is typically 20 to 30% too narrow, by our tests."], "caution": "Some of these results are doubtful; see the notes after them.", "values": {"exfoliation_energy_meV_per_Å2": 17.7, "exfoliation_energy_meV_per_atom": 43, "layer_band_gap_eV": 5.32, "layer_gap_is_direct": true, "layer_valence_top_at": "Γ", "layer_conduction_bottom_at": "Γ", "layer_band_gap_hse06_eV": 6.02, "layer_ionisation_energy_eV": 7.57, "layer_electron_affinity_eV": 2.25, "layer_magnetic_order": "none", "layer_thickness_between_outermost_nuclei_Å": 5.57, "layer_strain_when_freed_percent": -0.4, "layer_spacing_in_the_crystal_Å": 8.22, "shortest_contact_between_layers_Å": 3.83}, "structure": {"free_layer": {"layer_group_in_its_standard_setting": "p4/nmm", "cell": {"a": 3.818, "b": 3.818, "gamma": 90.0}, "columns": ["element", "x", "y", "height_Å"], "atoms": [["Y", 0.5, 0.5, -1.131], ["Y", 0.0, 0.0, 1.131], ["O", 0.0, 0.5, 0.0], ["O", 0.5, 0.0, 0.0], ["Br", 0.0, 0.0, -2.785], ["Br", 0.5, 0.5, 2.785]], "relaxed_in": "r²SCAN+rVV10"}, "bulk_crystal": {"origin_choice": 2, "cell": {"a": 3.832, "c": 8.22}, "sites": [["Y", "2c", 0.25, 0.25, 0.137], ["O", "2a", 0.75, 0.25, 0], ["Br", "2c", 0.25, 0.25, 0.6649]], "relaxed_in": "r²SCAN+rVV10", "starting_structure": "a calculated one from the Materials Project"}}, "ground_state": {"method": "r²SCAN+rVV10", "program": "dft", "energy_above_hull_meV_per_atom": 0, "magnetic_order": "none"}, "notes_on_the_results": {"notes": ["Where the edges lie is less sure than the gap, since other valleys may come close.", "In HSE06, by the DFT code, at the same positions and without spin–orbit coupling, the layer's gap is 6.02 eV, direct or nearly so. The crystal's gap in HSE06 is 5.64 eV.", "The remaining notes are on the crystal's structure and ground state.", "Only estimates put some other structures of this formula higher, so one may still be lower. They rest partly on a stored DFT result in the DFT code's r²SCAN+D3, shifted by a fit to the scale of the DFT code's r²SCAN+rVV10, and partly on a structure that a learned potential relaxed, and DFT didn't."]}, "run_times": {"this_property": ["r²SCAN+rVV10 single point, 4 runs (6 atoms): from 7 s (144 k-points) to 8 s (36 k-points, cell with vacuum) on 4 vCPUs (Intel Xeon), summing to 30 s.", "r²SCAN+rVV10 relaxation in a fixed cell, 3 runs (6 atoms, 36 k-points, cell with vacuum): from 8 s to 10 s (both of those: 4 steps) on 4 vCPUs (Intel Xeon), summing to 28 s.", "r²SCAN+rVV10 single point with band energies, 2 runs (6 atoms, 36 k-points, cell with vacuum): 6 s (bands at 3 k-points) and 11 s (bands at 40 k-points) on 4 vCPUs (Intel Xeon).", "HSE06 single point with band energies, 2 runs (6 atoms, bands at 2 k-points): 7 s (25 k-points, cell with vacuum) and 11 s (75 k-points) on 16 vCPUs (Intel Xeon).", "Together these used 9.8 vCPU-minutes."]}}